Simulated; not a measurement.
{"fragment": "MoO(PhEt)", "formula": "MoC8H10O", "abbreviations": {"PhEt": "ethylbenzene, C8H10"}, "face": "Mo(111)", "about": "Part of a network of reactions for the thermal atomic layer deposition of Mo on itself. The slab was cut from the crystal at rev-vdW-DF2's lattice (a = 3.149 Å), and is 9.7 Å thick, with its lowest 50% of atoms held. In rev-vdW-DF2 its surface energy is 8% above that of the lowest face that was tried, (110). In rev-vdW-DF2's tests of this slab with Cl, CO and an adatom, a finer k-mesh than the energies' moved an energy of adsorption by up to 0.03 eV (1.5%), a wider cell (where the site was the same) by 0.010 eV (0.6%), and more held layers by 0.06 eV (3.7%), where the percentages are of those energies' mean size.", "method": "Plane-wave PAW DFT. rev-vdW-DF2 made the structures and vibrations, from starts that learned potentials proposed, and r²SCAN+rVV10, optB88-vdW and RPBE are single points on those structures. optB88-vdW is close kin to rev-vdW-DF2, so their agreement shows little, and RPBE has no dispersion, so it binds large fragments too weakly. A star marks what is adsorbed. Each fragment is alone in its cell on a clean face, where a film that grows is crowded and rough. Energies are electronic, with no zero-point energy unless they say so. The slab is Mo108, with its lowest 54 atoms held, in a cell of 1.55 nm² by 27.5 Å, with a dipole correction. Its k-mesh is 2×2 shifted for structures and 2×2 shifted for energies, which are extrapolated from a Gaussian smearing of 0.2 eV. Each energy had a search for lower electronic states. rev-vdW-DF2's also tested for a magnet, and the other methods have spin only where it found one. Free molecules and solids were relaxed in rev-vdW-DF2 too, in cells and meshes of their own, and each method has one cutoff for them and the slab. Atoms count as bonded within 1.22 times the sum of their covalent radii plus 0.1 Å, and hollows of different stacking aren't told apart. Wavenumbers are with the slab held still, so by the reduced mass the stretch of a bond to one of its atoms is too low, by up to about half where that atom is much the lighter.", "search": "The learned potential PET-MAD relaxed 112 starts, which were made by docking it at random sites. It then tried 96 changes to the lowest. Another learned potential relaxed 144 more starts. DFT relaxed 4 of the proposed structures.", "known_errors": ["Against 9 binding energies of H, O and small molecules on Ru, Rh and Ir, derived from measurements, the mean absolute error was 0.33 eV (29% of the mean size) in rev-vdW-DF2, 0.49 (43%) in r²SCAN+rVV10, 0.33 (29%) in optB88-vdW and 0.29 (25%) in RPBE. In rev-vdW-DF2, all of them were too strong. RPBE's error is mostly that of NH₃ and two alkanes, which it binds too weakly or not at all. In rev-vdW-DF2, 7 differences between them of over 0.2 eV (0.61 on average) were 25% off, and 100% had the right sign. So rev-vdW-DF2 missed our pass mark (0.2 eV and 25%, with differences under 50% off and 85% right in sign). Trends between faces are barely tested. No measured case had a halogen, a precursor or a large ligand, or was on Mo or a compound.", "In all 26 whole reactions that were checked against tabulated enthalpies (of metal halides, carbonyls and RuO₄), all four methods put the way from the gaseous precursor to the film too far uphill, by a mean 1.6 to 1.9 eV a molecule (47% to 57% of the mean size). Their spread doesn't show this error, and how it's shared among the steps is unknown.", "A random 75 early fragments were searched again, about three times as hard and from another seed. In rev-vdW-DF2 that found a state over 0.1 eV lower (3% of a mean formation energy) in 6 of them, by at most 0.8 eV. The larger ones among them had had about 50 to 65 starts on PET-MAD, where later ones have 112."], "first_starts_that_became_something_else_on_PET-MAD": {"MoO(cyclo[C(CH2CH3)CHCHCCHCH])* + H*": 2, "Mo(cyclo[C(CH2CH3)CHCHCHCHOCH])*": 1, "MoHO([CH3][CH2][C]1[CH][CH]2[C][CH][CH]12)*": 1, "MoHO(cyclo[C(C(CH)(CH2CH3))CCHCH])* + H*": 1, "others": 4}, "formation_energy_eV": {"reaction": "Mo(solid) + 8 CH4(g) + H2O(g) → MoO(PhEt)* + 12 H2(g)", "rev-vdW-DF2": 3.82, "r²SCAN+rVV10": 4.54, "optB88-vdW": 3.85, "RPBE": 6.94, "range": "3.12 eV, 65% of their mean size (0.72 eV without RPBE)", "signs": "agree"}, "in_rev-vdW-DF2": {"bonded": "Mo to 7 Mo; C to 1 Mo (×2); C to 2 Mo (×3); H to 1 Mo; O to 1 Mo", "bonds_to_the_slab_Å": {"Mo1–Mo(s)": [2.6, 2.61, 2.72, 2.73, 3.02, 3.04, 3.19], "C9–Mo(s)": [2.42], "C12–Mo(s)": [2.53], "C14–Mo(s)": [2.4, 2.63], "C16–Mo(s)": [2.23, 2.42], "H17–Mo(s)": [2.08], "C18–Mo(s)": [2.37, 2.6], "O20–Mo(s)": [1.9]}, "own_bonds_Å": {"C2–C6": 1.52, "Mo1–C9": 2.5, "C6–C9": 1.52, "Mo1–C10": 2.19, "C9–C10": 1.44, "Mo1–C12": 2.47, "C10–C12": 1.44, "C12–C14": 1.45, "C14–C16": 1.46, "C9–C18": 1.46, "C16–C18": 1.46, "Mo1–O20": 1.98}, "bader_charge_e": -1.31, "bader_charges_e": {"Mo1": 0.71, "C2": 0.02, "C6": 0.02, "C9": -0.18, "C10": -0.17, "C12": -0.2, "C14": -0.2, "C16": -0.28, "C18": -0.21, "O20": -1.0}, "work_function_eV": {"clean": 4.27, "with_it": 3.92}, "d_band_centre_of_the_bonded_atoms_when_clean_eV": -0.16, "largest_move_of_a_slab_atom_Å": 0.23, "wavenumbers_cm-1": "75 88 107 134 148 157 171 184 187 230 240 252 288 327 376 387 399 501 511 560 604 631 692 716 737 745 759 815 864 909 921 965 1012 1038 1058 1079 1110 1128 1223 1233 1259 1282 1313 1351 1367 1373 1387 1435 1446 1458 2534 2545 2901 2941 3009 3015 3020 3026 3046 3099", "poses_and_their_eV_above_it_on_the_structures_mesh": [["Mo to 7 Mo; C to 1 Mo (×2); C to 2 Mo (×3); H to 1 Mo; O to 1 Mo", 0.0], ["Mo to 7 Mo; C to 1 Mo (×2); C to 2 Mo (×3); H to 1 Mo; O to 1 Mo", 0.03], ["Mo to 7 Mo; C to 1 Mo (×3); C to 2 Mo (×2); H to 1 Mo; O to 2 Mo", 0.15], ["Mo to 7 Mo; C to 1 Mo (×3); C to 2 Mo (×2); H to 1 Mo; O to 2 Mo", 0.21]], "structure_Å": "Mo1 0.00 0.00 1.01; C2 1.53 -2.27 3.62; H3 2.29 -3.04 3.81; H4 1.99 -1.48 3.02; H5 1.24 -1.84 4.59; C6 0.33 -2.89 2.91; H7 -0.15 -3.66 3.55; H8 0.71 -3.52 2.05; C9 -0.74 -1.93 2.42; C10 -0.87 -0.59 2.93; H11 -0.23 -0.23 3.73; C12 -1.98 0.23 2.48; H13 -2.13 1.18 2.99; C14 -3.11 -0.38 1.80; H15 -4.08 0.11 1.88; C16 -3.13 -1.82 1.56; H17 -4.05 -2.34 1.96; C18 -1.88 -2.55 1.76; H19 -1.99 -3.64 1.85; O20 1.51 0.86 1.96; Mo(s) -0.08 -0.07 -1.59; Mo(s) -2.41 -1.41 -0.52; Mo(s) -0.12 2.48 -0.71; Mo(s) 2.11 -1.38 -0.70; Mo(s) -2.30 1.18 0.17; Mo(s) -0.11 -2.60 0.18; Mo(s) 2.15 1.22 0.21; Mo(s) -4.76 -2.76 0.05"}, "run_times": ["a search for a fragment's poses with the learned potential PET-MAD (128 atoms): 1,425 s on 16 vCPUs (Intel Xeon).", "relaxations with a learned potential, and not DFT (128 atoms): 31 s on one shared H100.", "rev-vdW-DF2 relaxation of a slab, 5 runs (108 to 128 atoms): 110 to 1,073 s each on 16 vCPUs (AMD EPYC, Intel Xeon).", "rev-vdW-DF2 single point on a slab, with a search for lower electronic states, 3 runs (108 to 128 atoms): 54 to 990 s each on 16 vCPUs (AMD EPYC, Intel Xeon).", "r²SCAN+rVV10 single point on a slab, with a search for lower electronic states, 2 runs (108 to 128 atoms): 330 to 417 s each on 16 vCPUs (AMD EPYC, Intel Xeon).", "optB88-vdW single point on a slab, with a search for lower electronic states, 2 runs (108 to 128 atoms): 64 to 106 s each on 16 vCPUs (AMD EPYC, Intel Xeon).", "RPBE single point on a slab, with a search for lower electronic states, 2 runs (108 to 128 atoms): 70 to 93 s each on 16 vCPUs (AMD EPYC).", "rev-vdW-DF2 force constants of an adsorbate by finite differences in the DFT code, 4 runs (128 atoms): 1,130 to 4,544 s each on 16 vCPUs (AMD EPYC, Intel Xeon)."]}